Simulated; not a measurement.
{"formula": "GaN", "space_group": "P6_3mc", "property": "point defect", "of": {"defect": "Al on Ga's site"}, "method": {"name": "r²SCAN supercell at one k-point, searched from several starting structures in PBEsol, corrected for its size, and set against HSE06's band edges, with the energies of the states that are stable or nearly so from a larger supercell of 140 atoms", "program": "VASP 6.6.1, with our DFT code for the band edges and the permittivity, and pydefect 0.10.1 for the correction", "known_error": "This sort of defect wasn't checked systematically, but donors' levels deeper than 0.1 eV were 0.4 eV from measured ones on average, and anion vacancies' 0.6 eV; formation energies were 0.5 eV off for Schottky and Frenkel pairs, nearly all in halides, and a like calculation of neutral oxygen vacancies was 0.8 eV off; those tests had no larger supercell."}, "notes": ["Charges from +2 to −2 were calculated, in a supercell of 72 atoms whose images lie 9.5 Å apart. There, at one mean-value k-point, away from Γ, VASP relaxed 16 defect structures with PBEsol, and then, with r²SCAN, the best at each charge that the defect held. A relaxation stops, often at its first step in the second functional, once it is predicted to gain under 4 meV more in the first or 8 meV in the second, and that gain is counted. One that runs out of steps may have up to 50 meV left. The size correction (after Kumagai and Oba) uses a static permittivity of 9.6 to 10.6 by axis.", "An electron that might trap itself beside it wasn't sought. Only the nearest neighbours are listed, so longer bonds may be left out. HSE06 often makes so wide a gap too narrow, by a few tenths of an eV or, in the widest, by over 2 eV, so levels may lie further from one edge or both than is given, and one just inside the true gap may be missed. The edges' error also passes into the formation energies of charged states, and of those with a shallow or localised carrier.", "The remaining notes are on the crystal's structure and ground state.", "The gap in r²SCAN is typically 20 to 30% too narrow, by our tests."], "caution": "Some of these results are doubtful; see the notes after them.", "values": {"host_band_gap_eV": 3.2, "stable_charges": [0], "transition_levels": [], "formation_energy_with_fermi_level_at_valence_band_top_eV": {"0": -0.05}, "formation_energy_with_fermi_level_in_mid_gap_eV": -0.05, "growth_for_these_energies": {"favours_the_defect": "most", "chemical_potentials_from_elements_at_0_K_eV": {"Al": -1.96, "Ga": 0.0}, "in_equilibrium_with": ["solid AlN from the Materials Project"]}}, "structure": {"cell": {"a": 3.183, "c": 5.183}, "sites": [["Ga", "2b", "1/3", "2/3", 0], ["N", "2b", "1/3", "2/3", 0.3768]], "relaxed_in": "r²SCAN", "starting_structure": "a calculated one from the Materials Project"}, "ground_state": {"method": "r²SCAN", "program": "our DFT code", "energy_above_hull_meV_per_atom": 0, "magnetic_order": "none"}, "notes_on_the_results": {"notes": ["Aligned by the mean electrostatic potential, HSE06's valence-band top lies 0.56 eV below r²SCAN's, and its conduction-band bottom 0.30 eV above r²SCAN's, whose gap is 2.34 eV with the supercell's settings. Unless it is said below, a deep level stays put while those edges move, so its depth changes by that edge's shift.", "With r²SCAN, VASP also relaxed the states that are stable or nearly so in a larger supercell, of 140 atoms whose images lie 12.2 Å apart, and corrected them likewise. That changed their energies by 0.00 eV at 0. The results include those changes, while the structures and any other state's energy are the first cell's. Counting from the valence-band top, the first cell alone gave no level in the gap.", "The defect is neutral at every Fermi level, with no level in the gap.", "At a charge of 0, it has 4 N at 1.88 Å, where Ga had 4 N at 1.95 Å.", "With the Fermi level at the valence-band top, the formation energy is 2.51 eV at a charge of +2. By these runs that charge is never stable, and in a larger cell the defect may not keep it.", "N₂ is taken as no richer than at 1000 K and 1 bar, and all else is at 0 K. When neutral it costs about nothing, so it mixes freely with the host."]}, "run_times": {"this_property": ["Our DFT code, r²SCAN single point (4 atoms, 245 k-points): 5 s on 4 vCPUs (AMD EPYC).", "Our DFT code, HSE06 single point (4 atoms, 245 k-points): 9 s on 16 vCPUs (AMD EPYC).", "Our DFT code, r²SCAN single point with band energies (4 atoms, 486 k-points, bands at 4 k-points): 3 s on 4 vCPUs (AMD EPYC).", "Our DFT code, r²SCAN DFPT Γ-point phonons, permittivity and Born charges with their ground state (4 atoms, 486 k-points, 486-point k-mesh for the density and further k-points of its own for the field's response): 17 s on 4 vCPUs (AMD EPYC).", "pydefect, finite-size charge corrections, 17 runs: 2 to 3 s each on 4 vCPUs (Intel Xeon), summing to 36 s.", "Its runs, timed or not, include those on the perfect crystal, and any on an element, but not those behind its hull of competing phases."]}}